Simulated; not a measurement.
{"formula": "MgNi14Cu", "space_group": "Amm2", "property": "orbital make-up of the electronic states", "method": {"name": "r²SCAN, with Löwdin's projections of the states", "program": "our DFT code", "known_error": "In our tests on 61 crystals, our DFT code and VASP agreed within 0.05 eV on a centre and 1 point on a share nine times in ten, but another choice of orbitals often changes a share by 10 to 60% of itself, and typically moves a centre by 0.1 eV, or by 0.3 for an early metal's d and 0.7 for a metal's p."}, "notes": ["Our DFT code projects the states on free atoms' orbitals, made orthogonal by Löwdin's method, and our own script averages over energy, so counts and shares are approximate.", "A shell's centre is the mean energy of the middle 80% of its filled states, over all its element's atoms, and its marks are the means around their 10% and 90% points. Its count includes its share of the bonds, so a formally empty shell has one too.", "Energies are from the Fermi level, and states are counted down to −12 eV. A shell may have gaps between its marks, so its centre is a mean and needn't be a level. Weight in a distant band can pull a mark far out, and the centre too.", "Densities of states are of both spins, and are converged to about 5%, except beside narrow peaks and in dips. Those at the Fermi level are averaged over about 0.1 eV, so beside a steep edge they take in its tail.", "The rest of the states lies in shells that aren't named, such as most elements' outer s, or in no orbital, as between the atoms. Most metals' empty p shells aren't projected on, so their neighbours' counts and shares take in part of that weight.", "The remaining notes are on the crystal's structure and ground state.", "r²SCAN can give a metal moments that are too large, or that the real one lacks, and can choose the wrong order."], "structure": {"cell": {"a": 8.152, "b": 4.957, "c": 8.608}, "sites": [["Mg", "2a", 0, 0, 0], ["Ni", "2b", 0.5, 0, 0.1681], ["Ni", "2b", 0.5, 0, 0.6674], ["Ni", "4c", 0.248, 0, 0.3326], ["Ni", "4c", 0.2542, 0, 0.8311], ["Ni", "4d", 0, 0.2502, 0.7494], ["Ni", "4e", 0.5, 0.2489, 0.4161], ["Ni", "8f", 0.2565, 0.2481, 0.5843], ["Cu", "2a", 0, 0, 0.5015]], "relaxed_in": "r²SCAN", "starting_structure": "a calculated one from the Alexandria database"}, "values": {"filled_shells": {"Ni 3d": {"electrons_per_atom": 8.8, "centre_eV": -2.22, "lower_mark_eV": -4.2, "upper_mark_eV": -0.7}, "Cu 3d": {"electrons_per_atom": 9.8, "centre_eV": -3.19, "lower_mark_eV": -4.4, "upper_mark_eV": -1.5}}, "states_at_the_fermi_level_per_eV_per_atom": 1.03, "mean_states_per_eV_per_atom_in_ranges_from_the_fermi_level": {"−1.5 to 0 eV": 1.83, "−0.3 to 0 eV": 1.1, "0 to 0.3 eV": 1.06, "0 to 1.5 eV": 0.61}, "shares_at_the_fermi_level_percent": {"Ni 3d": 89, "Cu 3d": 1, "the rest": 10}, "states_at_the_fermi_level_per_eV_per_atom_of_its_element": {"Ni 3d": 1.04, "Cu 3d": 0.21}}, "ground_state": {"method": "r²SCAN", "program": "our DFT code", "energy_above_hull_meV_per_atom": 59, "magnetic_order": "ferromagnetic"}, "notes_on_the_results": {"notes": ["Within 1.5 eV of the Fermi level the density of states, per eV and atom and averaged over about 0.1 eV, is highest (2.98) at −1.10 eV. Within 1.5 eV of the Fermi level it is lowest (0.28) at the upper end of that range."]}, "run_times": {"this_property": ["Our DFT code, r²SCAN single point with density of states (16 atoms, 320 k-points, 1,800-point k-mesh for the density of states, spin-polarised): 11 min on 16 vCPUs (Intel Xeon)."]}}